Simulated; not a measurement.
{"property": "adsorption energy", "adsorbate": "F2", "adsorbate_name": "fluorine", "adsorbate_formula": "F2", "surface": "bare Ir(111)", "series": ["Adsorption of the halogens on bare Ir(111), changing the halogen", "Adsorption of fluorinating gases on bare Ir(111), changing the gas", "Adsorption of F2 on the close-packed faces of bare metals, changing the metal"], "definition": "The energy of the slab with one adsorbate, less those of the relaxed clean slab and the free adsorbate, so that a negative one means binding. It has no zero-point, thermal or spin–orbit term.", "method": "Plane-wave PAW DFT, with a dipole correction and Gaussian smearing of 0.2 eV, extrapolated to none. r²SCAN+rVV10 relaxed the slabs at a cutoff of 570 eV with a shifted 2×2 mesh, and their energies are single points with a shifted 3×3 mesh. rev-vdW-DF2, vdW-DF2 and RPBE each relaxed the lowest structure and its references again, with no search of its own (so a looser form may be lower in it) and with the slab scaled to its own lattice, at 510 eV (570 for vdW-DF2). The free adsorbate is in a box, at Γ with 0.01 eV of smearing. The DFT code's cutoffs are the middle of a smooth edge, and its single points have its search for lower electronic states. The slab's runs have no spin.", "slab": "The slab was cut from the bulk crystal, with 4 atomic layers. The lowest 2 are held at the bulk's places. Its cell has 64 Ir, and one adsorbate on one side, which is 0.98 per nm².", "search": "The learned potential PET-MAD with D3 and another learned potential proposed poses from 208 starts and 24 further moves. DFT took a few steps in 6 trials, and went on to relax 2. The search was for the whole molecule, and didn't look for its reactions, whose products may lie much lower. Starts were put in contact, so a barrier may lie between the gas and a structure here.", "known_errors": "Against 21 measured energies of atoms, CH₃, CO and NO on late transition metals, most at a higher coverage than ours, r²SCAN+rVV10 failed our check. It missed them by 0.55 eV on average (23% of their mean), always binding too strongly, and changes between like cases by 0.14 eV (38%). The other methods' errors in the energies were 20% in rev-vdW-DF2, 8% in vdW-DF2 and 8% in RPBE. For CO and NO alone r²SCAN+rVV10's error was 51%, and it put CO on another site on 4 of 5 metals where it is measured on top. None of those adsorbates had F. Against the RPA on its own structures, on Cu, Ru, Mo and TiN, r²SCAN+rVV10 bound molecules more strongly by 0.42 eV on average (44%, in 38 cases), and atoms and radicals by 0.45 eV (12%, in 17). rev-vdW-DF2 did so by 21% and 13%. In 70 random cases, two searches that were at least as thorough as this one differed by over 0.05 eV in five (by up to 1.2 eV, or about 50%), and in a sixth only one of them found a minimum with the molecule whole. So a lower structure is missed in a few per cent or more. In 25 cases, 1.3 to 2 times the area moved the energy by 0.02 eV on average (1%), and 0.19 at most. On ten metallic faces two more held layers moved CO's and O's energies by 0.06 eV on average (2%), and by 0.13 at most. ", "outcome": "No start stayed whole when DFT relaxed it, even one that began with no bond to the surface, so there is no value for the whole adsorbate. The rest is for the lowest product of those starts or of the same at other sites, which needn't be the lowest that there is.", "energy_of_that_product_eV": {"r²SCAN+rVV10": -5.16, "rev-vdW-DF2": -4.84, "vdW-DF2": -4.97, "RPBE": -4.36}, "agreement": "The 4 functionals agree on the sign. They span 0.80 eV, or 16% of r²SCAN+rVV10's value.", "in_r²SCAN+rVV10": {"geometry": {"about": "A bond here is a distance within 0.4 Å of the sum of two covalent radii, or 0.3 Å with H.", "binding": "It is split into 2 × F (bonded to the surface's Ir). Within the adsorbate 1 F–F bond opened.", "bonds_to_the_surface": {"adsorbate F to surface Ir": {"ang": [1.93, 1.93], "bond_index_ICOBI": [0.44, 0.44]}}, "height_of_its_lowest_F_over_the_outermost_Ir_ang": 1.98, "largest_move_in_the_slab_but_for_H_ang": {"Ir": 0.06}, "shortest_distance_to_its_periodic_images_ang": 8.01}, "rVV10's_term_within_the_whole_eV": -0.16, "bader_charges_e": {"net_on_the_adsorbate's_atoms": -1.14, "at_its_closest_bonds_before_and_after": {"adsorbate F": [0.0, -0.57], "surface Ir": [-0.07, 0.35]}}, "dipole_of_the_free_adsorbate_debye": 0.0, "work_function_clean_and_covered_eV": [5.63, 6.26], "d_band_centre_of_the_clean_site_from_the_fermi_level_eV": {"Ir": -2.32}, "other_relaxed_structures": [{"binding": "It is split into 2 × F (bonded to the surface's Ir). Within the adsorbate 1 F–F bond opened.", "energy_from_the_same_zero_eV": -4.68}], "structure": {"about": "In Å, from the slab's nearest atom, with z along the outward normal.", "cell_ang": [[10.844, 0.0, 0.0], [-5.422, 9.391, 0.0], [0.0, 0.0, 24.0]], "adsorbate": ["F 2.79 0.01 1.93", "F -0.05 0.01 1.93"], "nearest_atoms_of_the_slab": ["Ir 0.00 0.00 0.00", "Ir 2.76 0.00 0.00", "Ir -2.72 0.00 -0.06", "Ir 5.47 0.00 -0.06", "Ir -1.35 2.38 -0.06", "Ir -1.35 -2.36 -0.06", "Ir 4.10 2.38 -0.06", "Ir 4.11 -2.37 -0.06", "Ir 1.38 -2.39 -0.06", "Ir 1.38 2.40 -0.06"]}}, "as_the_other_functionals_relaxed_it": {"rev-vdW-DF2": {"lattice_longer_by_percent": 0.6, "bond_from_its_F_to_Ir_ang": 1.94}, "vdW-DF2": {"lattice_longer_by_percent": 4.0, "bond_from_its_F_to_Ir_ang": 1.99}, "RPBE": {"lattice_longer_by_percent": 1.4, "bond_from_its_F_to_Ir_ang": 1.96}}, "orbital_levels_from_the_vacuum_eV": {"about": "An empty level within 1.2 eV of the vacuum is left out.", "r²SCAN+rVV10": {"free_adsorbate": {"highest_filled": -9.88, "lowest_empty": -5.14}}}, "runs_below": "They are those on the slab with its adsorbate, and any that ran out of memory. The references' had like inputs, and are left out with their warnings. The first steps were stopped after six on purpose, which the DFT code can call a failure.", "run_times": ["relaxations with a learned potential, and not DFT (66 atoms): 10 s on one shared H100.", "search for poses with the learned potential PET-MAD-S 1.6.0 and D3 (66 atoms): 545 s on 16 vCPUs (AMD EPYC).", "r²SCAN+rVV10 first steps from several poses in the DFT code, 2 runs (66 atoms): 432 to 929 s each on 8 vCPUs (AMD EPYC, Intel Xeon).", "r²SCAN+rVV10 relaxation (66 atoms): 1,159 s on 8 vCPUs (Intel Xeon).", "r²SCAN+rVV10 single point, 2 runs (66 atoms): 416 to 703 s each on 8 vCPUs (AMD EPYC).", "rev-vdW-DF2 relaxation (66 atoms): 222 s on 8 vCPUs (Intel Xeon).", "rev-vdW-DF2 single point (66 atoms): 71 s on 8 vCPUs (AMD EPYC).", "vdW-DF2 relaxation (66 atoms): 166 s on 8 vCPUs (AMD EPYC).", "vdW-DF2 single point (66 atoms): 139 s on 8 vCPUs (AMD EPYC).", "RPBE relaxation (66 atoms): 192 s on 8 vCPUs (Intel Xeon).", "RPBE single point (66 atoms): 70 s on 8 vCPUs (AMD EPYC)."]}